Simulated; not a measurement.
{"formula": "TlBiCdF6", "space_group": "P-31c", "property": "relaxed structure and formation energy", "method": {"name": "r²SCAN", "program": "dft", "known_error": "On oxides and halides in our tests, it missed measured formation enthalpies by 0.07 eV per atom and volumes by 1% on average. Its competing phases and elements may have used any of our builds. Put on one zero, their energies agreed within 0.13 meV per atom in nine of ten, but about one magnetic run in fifty ended in another state."}, "notes": ["A learned potential took the relaxation's first steps, and DFT finished it. No distortion of lower symmetry was looked for, except any that an order of spins or orbitals brings, so the crystal may be unstable against one.", "The values with spin–orbit coupling rest on a further run, with no atom moved. All the others leave it out. In our tests on four compounds of Pb, formation energies lay 0.12 eV per atom below measured enthalpies on average without the coupling, and 0.03 below with it.", "The hull is built from a list of measured and predicted phases of these elements, in the same method. Most of those were relaxed by a learned potential and then loosely by DFT, which in a few left the potential's cell as it was.", "Without spin–orbit coupling, which lowers free atoms of Tl, Pb, Bi and Po, the cohesive energy is too high.", "Our list of phases has no other structure of this formula, so none was compared.", "Without spin–orbit coupling, the gap in r²SCAN of a compound of Pb, Bi or Po can be far wider than the real one, as it is in PbTe and Bi₂Te₃.", "With spin–orbit coupling a gap in r²SCAN is usually too narrow, so it needn't be nearer the real one than the gap without."], "values": {"formation_energy_eV_per_atom": -2.334, "energy_above_hull_meV_per_atom": 95, "cohesive_energy_eV_per_atom": 3.52, "band_gap_eV": 4.37, "gap_is_direct": false, "least_direct_gap_eV": 4.75, "density_g_per_cm3": 5.89, "volume_Å3_per_atom": 20.03, "magnetic_order": "none", "formation_energy_with_spin_orbit_eV_per_atom": -2.245, "band_gap_with_spin_orbit_eV": 3.84, "least_direct_gap_with_spin_orbit_eV": 4.05, "dimensions_of_bonding": 3, "is_polar": false, "nearest_neighbours_Å": {"Cd–F": 2.24, "Bi–F": 2.27, "Tl–F": 2.8}, "neighbours": {"Tl": "6 F at 2.80 Å [TlF₆ octahedron]", "Bi": "6 F at 2.27 Å [BiF₆ octahedron, angles 75 to 96°]", "Cd": "6 F at 2.24 Å [CdF₆ octahedron, angles 77 to 96°]", "F": "1 Cd at 2.24 Å, 1 Bi at 2.27 Å (Cd–F–Bi 104°) and 1 Tl at 2.80 Å"}, "shortest_distances_of_other_pairs_Å": {"Bi–Cd": 3.56}, "lowest_mixture_of_other_formulas": [{"formula": "TlBiF4", "space_group": "P2_1/c", "share_of_atoms": 0.667, "formation_energy_eV_per_atom": -2.395, "structure_is_by_analogy": true}, {"formula": "CdF2", "space_group": "Fm-3m", "share_of_atoms": 0.333, "formation_energy_eV_per_atom": -2.495, "structure_is_from": "the Materials Project"}], "energy_above_that_mixture_meV_per_atom": 95}, "structure": {"cell": {"a": 6.165, "c": 10.952}, "sites": [["Tl", "2b", 0, 0, 0], ["Bi", "2c", "1/3", "2/3", 0.25], ["Cd", "2d", "2/3", "1/3", 0.25], ["F", "12i", 0.0038, 0.3775, 0.6441]], "relaxed_in": "r²SCAN", "before_relaxation": {"source": "a calculated one from the Alexandria database", "space_group": "P-31c", "cell": {"a": 6.247, "c": 11.11}, "sites": [["Tl", "2b", 0, 0, 0], ["Bi", "2c", "1/3", "2/3", 0.25], ["Cd", "2d", "2/3", "1/3", 0.25], ["F", "12i", 0.0011, 0.3759, 0.6445]]}}, "notes_on_the_results": {"notes": ["Through its 6 F, Tl shares corners with 6 Bi and 6 Cd. Through its 6 F, Bi shares edges with 3 Cd, and corners with 6 Tl. Through its 6 F, Cd shares edges with 3 Bi, and corners with 6 Tl.", "The formation energy is relative to hcp Tl, rhombohedral Bi, hcp Cd and F₂ molecules.", "No moments survive from a start with parallel spins.", "The band gap is indirect, from Γ to M. The least direct gap lies at M."]}, "run_times": {"relaxation_and_ground_state": ["The learned potential PET-MAD, first guess at the structure, which DFT may not use (18 atoms): 11 s on 4 vCPUs (AMD EPYC).", "r²SCAN single point, 2 runs (18 atoms, 32 k-points): 11 s and 19 s (spin-polarised) on 4 vCPUs (Intel Xeon).", "r²SCAN relaxation (18 atoms, 32 k-points, 7 steps): 28 s on 4 vCPUs (Intel Xeon).", "r²SCAN relaxation (18 atoms, 144 k-points, 2 steps): 9 s on 16 vCPUs (Intel Xeon).", "r²SCAN single point with band energies, 2 runs (18 atoms, 48 k-points): 10 s (bands at 33 k-points) and 13 s (bands at 38 k-points) on 16 vCPUs (Intel Xeon).", "r²SCAN+SOC single point with band energies, 2 runs (18 atoms, 32 k-points): 8 s (with a search for the band edges over many further k-points) and 10 s (bands at 9 k-points) on 16 vCPUs.", "Together these used 18 vCPU-minutes."]}}